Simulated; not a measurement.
{"material": "amorphous SiO₂/largely crystalline HfO₂ with an oxide layer of 75% Mg and 25% Ta", "family": "dipole layers between amorphous silica and largely crystalline hafnia", "design": {"dopant": "Mg", "codopant": "Ta", "share": 25}, "added_cations_1e14_per_cm2": {"Mg": 5.44, "Ta": 1.81}, "method": "Learned potentials made this structure. NEP89 quenched the two films, and PET-MAD relaxed them, and then, with every mass set to 25 u, melted the middle of the stack at 5000 K, held it at 3200 K for 4.5 ps, cooled it to 1400 K in 9 ps and then to 100 K, and relaxed it. r²SCAN at 500 eV (PAW, Γ point, dipole correction) then relaxed it for up to 12 steps, towards 0.12 eV/Å. Atoms tagged 0 stayed where the potentials put them, and those tagged 2 moved as one body. The undoped stacks' and crystalline oxides' values were calculated beforehand in the DFT code, with the same PAW files. A threshold shift is the vacuum step of a blank, which is the same stack with a layer of HfO₂, less this stack's.", "check_against_measurements": "This method missed its check: for six elements, differences between mean shifts were 0.32 V off, where 0.25 was allowed and predicting no change gives 0.44. That supports a large change's direction, and not its size. The other quantities are unchecked.", "limits": "There is no silicon channel, gate metal or fixed charge, and the layer was put at the interface by hand. The potentials have no explicit long-range electrostatics. PET-MAD's energies favour large dipoles more than r²SCAN's do, so it probably exaggerates differences between layers. The slab's free faces can set its gap. The melt's height is fixed by an assumed volume for each oxide, which the added thickness mostly repeats.", "note": "This is one small glass. Its step scatters from glass to glass by 0.6 to 1.2 V, depending on the layer, so only the mean of many is a prediction. A state's shares are as the DFT code divides it among the atoms, and another division would give other shares.", "zero_of_the_shifts": "The blank only adds HfO₂ to HfO₂, which should shift nothing, yet its vacuum step lies 0.26 ± 0.05 V from that of the stack with no layer, for an unknown cause. So the zero of these shifts is unsure by about that much, and those from the blank were mostly more negative than the measured ones.", "threshold_shift_of_all_cells_V": {"mean": -0.267, "standard_error": 0.081, "cells": 128, "mean_from_the_stack_with_no_layer": -0.003}, "r2SCAN": {"vacuum_step_hafnia_less_silica_eV": -1.139, "slab_gap_eV": 4.235, "highest_filled_state_shares": {"Si": 0.01, "O": 0.94, "Hf": 0.04, "Mg": 0.01, "Ta": 0.0}, "lowest_empty_state_shares": {"Si": 0.01, "O": 0.37, "Hf": 0.16, "Mg": 0.01, "Ta": 0.46}, "threshold_shift_V": -0.265, "largest_force_left_eV_per_angstrom": 0.102, "dopants": {"Mg": {"effective_coordination_number": 3.9, "oxygen_bond_angstrom": 2.023, "share_of_its_oxygens_on_Si": 0.47, "share_of_its_oxygens_on_Hf": 0.47}, "Ta": {"effective_coordination_number": 4.5, "oxygen_bond_angstrom": 1.938, "share_of_its_oxygens_on_Si": 0.36, "share_of_its_oxygens_on_Hf": 0.45}}, "Si_O_Si_bridges": 42, "oxygens_on_one_Si": 12, "O_O_bonds": 0}, "structure_from_the_learned_potentials": {"cell_angstrom": [10.5, 10.5, 28.0], "elements": "Si O Si O O Si Si O Si O O O O Si O Si O O O O Si O Si O O Si Si Si O O O O Si O O Si O O O Si O O O Si O Si O O O O O O O Si Si O O O O O O O Si Si Si O Si O O Si O O O Hf O O O Hf Hf O Hf O O O O O O O O O O Hf O O O Hf O O O Hf O O O O O Hf O O O Hf O Hf O Hf Hf O Hf O O O O O Hf Hf O Hf Hf O O O Hf O Hf Hf O O Hf O O O Hf O Hf Hf O O O O Mg Mg Mg O Mg Mg Ta Ta O O Mg O O O O", "tags": "0000110001101111111110100001111010101101010011010100110011100000000011001221112122121221222111111121221122212212212212111222111122122112212221111111111111111111111", "positions_angstrom": [[4.75, 7.036, 8.527], [2.42, 5.132, 5.781], [0.911, 1.338, 6.046], [9.968, 1.146, 5.277], [8.516, 2.566, 11.49], [7.4, 5.675, 9.259], [4.015, 5.354, 6.159], [6.361, 6.863, 8.737], [9.177, 10.267, 5.71], [10.361, 8.807, 9.471], [6.284, 1.045, 13.362], [8.077, 5.046, 7.88], [1.944, 0.474, 9.99], [3.498, 0.514, 10.553], [6.597, 4.73, 10.313], [1.075, 8.043, 12.551], [2.998, 4.468, 10.218], [0.417, 8.173, 14.021], [4.502, 0.97, 9.355], [2.173, 8.548, 9.534], [1.724, 4.717, 9.333], [4.184, 5.686, 7.768], [3.99, 7.995, 11.465], [8.884, 2.545, 7.992], [4.571, 6.675, 5.371], [6.017, 2.934, 6.134], [1.333, 4.062, 6.375], [8.253, 1.21, 10.687], [2.654, 7.66, 12.354], [8.044, 10.484, 11.699], [4.06, 9.595, 11.15], [9.097, 10.41, 7.35], [9.92, 5.702, 11.105], [2.568, 8.235, 5.39], [3.418, 2.525, 14.108], [8.727, 3.839, 7.019], [0.847, 9.482, 11.817], [7.048, 1.22, 9.611], [7.56, 3.459, 5.929], [7.444, 10.435, 13.205], [10.188, 4.301, 6.382], [5.194, 7.444, 12.422], [1.618, 2.688, 5.54], [0.97, 7.788, 8.743], [1.211, 6.215, 8.868], [1.088, 9.62, 10.235], [4.386, 8.223, 7.467], [0.366, 4.461, 10.369], [6.209, 0.022, 7.386], [9.646, 0.888, 9.828], [0.701, 8.116, 7.208], [10.209, 9.089, 5.19], [0.316, 6.924, 11.627], [2.45, 1.506, 13.193], [6.171, 10.5, 5.756], [0.667, 1.459, 7.646], [5.202, 0.906, 15.728], [5.681, 7.597, 15.112], [4.212, 7.154, 10.064], [5.818, 1.536, 5.295], [7.659, 10.104, 5.18], [1.819, 3.884, 7.896], [4.148, 8.184, 5.844], [5.887, 1.155, 8.496], [1.2, 8.951, 5.904], [4.926, 4.071, 5.742], [9.696, 1.158, 8.236], [5.078, 9.391, 5.255], [8.737, 6.19, 10.103], [6.308, 7.472, 13.616], [1.77, 10.483, 5.916], [5.759, 2.565, 7.705], [2.654, 7.687, 19.044], [4.366, 2.408, 22.396], [0.366, 9.412, 20.807], [2.137, 4.192, 19.222], [7.179, 2.335, 17.324], [3.586, 9.568, 18.717], [7.032, 7.658, 21.293], [0.315, 0.39, 15.443], [4.369, 5.907, 22.395], [3.223, 0.659, 22.817], [9.974, 2.453, 16.86], [5.665, 7.657, 22.765], [9.972, 7.731, 19.325], [0.368, 5.91, 20.807], [5.616, 9.411, 20.809], [2.045, 2.442, 17.235], [0.413, 4.158, 22.762], [8.142, 2.408, 21.004], [8.145, 5.909, 21.002], [0.708, 4.282, 17.193], [4.543, 3.869, 18.464], [5.315, 6.163, 17.661], [9.923, 4.047, 18.813], [3.528, 5.749, 18.623], [4.612, 0.904, 18.58], [2.13, 0.605, 19.206], [8.472, 4.159, 22.815], [9.077, 5.961, 18.994], [5.614, 2.41, 20.809], [3.224, 7.659, 22.817], [9.886, 0.666, 18.712], [10.394, 9.109, 17.201], [0.363, 2.407, 20.804], [9.618, 2.407, 22.392], [3.222, 4.159, 22.82], [10.315, 6.089, 17.477], [5.664, 4.157, 22.765], [9.621, 9.408, 22.395], [7.419, 0.545, 19.188], [9.617, 5.907, 22.392], [0.416, 0.66, 22.764], [6.218, 4.228, 17.409], [1.781, 4.159, 21.291], [2.894, 9.409, 21.005], [0.857, 0.694, 17.28], [5.617, 5.908, 20.808], [8.606, 0.229, 14.319], [7.532, 7.524, 18.872], [7.428, 4.246, 19.139], [8.475, 0.66, 22.82], [4.368, 9.409, 22.394], [7.031, 0.659, 21.294], [2.58, 9.854, 17.03], [8.908, 9.343, 18.771], [6.689, 7.584, 16.854], [5.545, 3.707, 15.589], [2.892, 2.409, 21.006], [2.895, 5.908, 21.005], [3.22, 2.41, 18.835], [5.664, 0.66, 22.766], [1.781, 0.658, 21.29], [9.663, 9.153, 15.247], [2.32, 5.686, 17.138], [8.143, 9.409, 21.011], [1.783, 7.658, 21.291], [5.237, 9.045, 17.626], [8.474, 7.656, 22.819], [0.415, 7.66, 22.763], [7.03, 4.158, 21.291], [7.111, 8.87, 13.4], [6.224, 0.456, 17.398], [8.744, 2.389, 18.623], [9.397, 4.882, 12.399], [7.271, 6.13, 13.515], [10.36, 4.773, 15.327], [7.676, 5.452, 16.606], [9.715, 1.962, 14.816], [3.644, 10.221, 15.402], [7.46, 4.181, 12.224], [5.572, 3.618, 12.676], [10.378, 3.133, 11.853], [4.748, 4.26, 10.932], [5.279, 2.517, 14.196], [8.631, 5.345, 14.883], [8.143, 3.618, 14.409], [8.507, 7.465, 15.521], [0.988, 7.568, 17.846], [0.936, 2.127, 13.108], [3.332, 1.605, 11.75], [2.682, 0.072, 13.837], [7.74, 9.519, 17.004]]}, "structure_after_r2SCAN": {"cell_angstrom": [10.5, 10.5, 28.0], "elements": "Si O Si O O Si Si O Si O O O O Si O Si O O O O Si O Si O O Si Si Si O O O O Si O O Si O O O Si O O O Si O Si O O O O O O O Si Si O O O O O O O Si Si Si O Si O O Si O O O Hf O O O Hf Hf O Hf O O O O O O O O O O Hf O O O Hf O O O Hf O O O O O Hf O O O Hf O Hf O Hf Hf O Hf O O O O O Hf Hf O Hf Hf O O O Hf O Hf Hf O O Hf O O O Hf O Hf Hf O O O O Mg Mg Mg O Mg Mg Ta Ta O O Mg O O O O", "tags": "0000110001101111111110100001111010101101010011010100110011100000000011001221112122121221222111111121221122212212212212111222111122122112212221111111111111111111111", "positions_angstrom": [[4.75, 7.036, 8.527], [2.42, 5.132, 5.781], [0.911, 1.338, 6.046], [9.968, 1.146, 5.277], [8.534, 2.532, 11.467], [7.369, 5.651, 9.241], [4.015, 5.354, 6.159], [6.361, 6.863, 8.737], [9.177, 10.267, 5.71], [10.348, 8.812, 9.447], [6.128, 0.612, 12.934], [8.077, 5.046, 7.88], [1.923, 0.459, 9.943], [3.485, 0.484, 10.478], [6.557, 4.663, 10.236], [1.128, 7.934, 12.434], [2.954, 4.433, 10.22], [0.398, 7.851, 13.849], [4.485, 1.007, 9.315], [2.165, 8.539, 9.532], [1.707, 4.715, 9.31], [4.184, 5.686, 7.768], [4.012, 7.986, 11.367], [8.884, 2.545, 7.992], [4.571, 6.675, 5.371], [6.017, 2.934, 6.134], [1.333, 4.062, 6.375], [8.283, 1.184, 10.644], [2.728, 7.624, 12.31], [8.188, 10.363, 11.539], [4.068, 9.571, 11.024], [9.097, 10.41, 7.35], [9.938, 5.681, 11.018], [2.568, 8.235, 5.39], [3.327, 2.406, 14.02], [8.727, 3.839, 7.019], [0.867, 9.419, 11.798], [7.054, 1.211, 9.601], [7.56, 3.459, 5.929], [7.469, 10.23, 12.977], [10.188, 4.301, 6.382], [5.313, 7.533, 12.21], [1.618, 2.688, 5.54], [0.97, 7.788, 8.743], [1.197, 6.206, 8.832], [1.067, 9.614, 10.215], [4.386, 8.223, 7.467], [0.318, 4.416, 10.291], [6.209, 0.022, 7.386], [9.7, 0.914, 9.819], [0.701, 8.116, 7.208], [10.209, 9.089, 5.19], [0.428, 6.87, 11.405], [2.424, 1.338, 13.123], [6.171, 10.5, 5.756], [0.667, 1.459, 7.646], [5.315, 0.517, 15.339], [5.717, 7.632, 14.8], [4.142, 7.1, 10.008], [5.818, 1.536, 5.295], [7.659, 10.104, 5.18], [1.819, 3.884, 7.896], [4.148, 8.184, 5.844], [5.887, 1.155, 8.496], [1.2, 8.951, 5.904], [4.926, 4.071, 5.742], [9.696, 1.158, 8.236], [5.078, 9.391, 5.255], [8.69, 6.161, 10.118], [6.432, 7.326, 13.364], [1.77, 10.483, 5.916], [5.759, 2.565, 7.705], [2.866, 7.235, 18.526], [4.67, 1.975, 21.867], [0.67, 8.978, 20.278], [2.37, 3.754, 18.672], [7.448, 1.924, 16.83], [3.81, 9.135, 18.242], [7.336, 7.224, 20.764], [0.335, 0.018, 14.99], [4.673, 5.473, 21.866], [3.527, 0.225, 22.288], [10.245, 2.085, 16.438], [5.969, 7.223, 22.236], [10.12, 7.284, 18.802], [0.672, 5.477, 20.278], [5.921, 8.977, 20.28], [2.313, 1.968, 16.731], [0.717, 3.724, 22.233], [8.446, 1.974, 20.475], [8.449, 5.475, 20.473], [1.008, 3.848, 16.772], [4.827, 3.452, 18.003], [5.534, 5.739, 17.12], [10.156, 3.658, 18.362], [3.754, 5.301, 18.074], [4.862, 0.476, 18.128], [2.388, 0.173, 18.684], [8.777, 3.725, 22.286], [9.224, 5.515, 18.356], [5.918, 1.976, 20.28], [3.528, 7.226, 22.288], [10.163, 0.265, 18.232], [10.561, 8.736, 16.733], [0.667, 1.974, 20.276], [9.922, 1.974, 21.863], [3.526, 3.725, 22.291], [10.683, 5.666, 17.029], [5.968, 3.724, 22.236], [9.925, 8.974, 21.866], [7.683, 0.137, 18.684], [9.921, 5.474, 21.863], [0.72, 0.226, 22.235], [6.5, 3.817, 16.936], [2.085, 3.725, 20.762], [3.198, 8.976, 20.476], [1.104, 0.253, 16.766], [5.921, 5.474, 20.279], [8.492, 0.17, 14.163], [7.677, 7.193, 18.433], [7.666, 3.774, 18.664], [8.779, 0.227, 22.291], [4.672, 8.975, 21.865], [7.335, 0.225, 20.765], [2.787, 9.322, 16.547], [9.154, 8.949, 18.329], [6.846, 7.197, 16.498], [5.696, 3.268, 15.194], [3.196, 1.976, 20.478], [3.199, 5.474, 20.476], [3.495, 1.979, 18.311], [5.968, 0.226, 22.238], [2.085, 0.224, 20.761], [9.553, 8.935, 14.929], [2.667, 5.146, 16.541], [8.447, 8.975, 20.482], [2.087, 7.225, 20.762], [5.492, 8.663, 17.232], [8.778, 7.222, 22.29], [0.719, 7.226, 22.234], [7.334, 3.725, 20.762], [7.483, 8.599, 13.192], [6.458, 0.089, 16.935], [9.012, 1.982, 18.158], [9.494, 4.913, 12.385], [7.182, 5.884, 13.266], [10.591, 4.355, 14.905], [8.041, 5.114, 16.427], [9.807, 1.705, 14.496], [3.979, 9.564, 14.949], [7.351, 4.075, 12.164], [5.544, 3.258, 12.415], [10.412, 3.077, 11.777], [4.731, 4.053, 10.782], [5.175, 2.107, 13.885], [8.953, 5.112, 14.489], [8.212, 3.467, 14.149], [8.591, 7.05, 15.161], [1.202, 7.242, 17.331], [0.894, 1.915, 12.977], [3.326, 1.537, 11.7], [2.811, -0.095, 13.696], [7.978, 9.152, 16.521]]}, "run_times": ["melt and quench of 2 cells with the learned potential PET-MAD, 64 runs (163 atoms): 2,509 to 5,820 s each on 4 vCPUs (AMD EPYC, Intel Xeon).", "r²SCAN relaxation, 128 runs (163 atoms): 96 to 949 s each on 16 vCPUs (AMD EPYC, Intel Xeon).", "HSE06 single point, 4 runs (163 atoms): 372 to 1,101 s each on 16 vCPUs (AMD EPYC, Intel Xeon)."]}